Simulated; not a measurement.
{"formula": "Ta2NbZn", "space_group": "P2_1/m", "property": "orbital make-up of the electronic states", "method": {"name": "r²SCAN, with Löwdin's projections of the states", "program": "our DFT code", "known_error": "In our tests on 61 crystals, our DFT code and VASP agreed within 0.05 eV on a centre and 1 point on a share nine times in ten, but another choice of orbitals often changes a share by 10 to 60% of itself, and typically moves a centre by 0.1 eV, or by 0.3 for an early metal's d and 0.7 for a metal's p."}, "notes": ["Our DFT code projects the states on free atoms' orbitals, made orthogonal by Löwdin's method, and our own script averages over energy, so counts and shares are approximate.", "A shell's centre is the mean energy of the middle 80% of its filled states, over all its element's atoms, and its marks are the means around their 10% and 90% points. Its count includes its share of the bonds, so a formally empty shell has one too.", "In our tests against measurement (in arXiv:1505.05245 and arXiv:2007.11150), r²SCAN put the d states of Zn and Cd 1.6 to 3.2 eV too high.", "Energies are from the Fermi level, and states are counted down to −17 eV. A shell may have gaps between its marks, so its centre is a mean and needn't be a level. Weight in a distant band can pull a mark far out, and the centre too.", "Densities of states are of both spins, and are converged to about 5%, except beside narrow peaks and in dips. Those at the Fermi level are averaged over about 0.1 eV, so beside a steep edge they take in its tail.", "The rest of the states lies in shells that aren't named, such as most elements' outer s, or in no orbital, as between the atoms. Most metals' empty p shells aren't projected on, so their neighbours' counts and shares take in part of that weight.", "These states are calculated without spin–orbit coupling, which would split Ta 5d."], "values": {"filled_shells": {"Ta 5d": {"electrons_per_atom": 4.1, "centre_eV": -1.84, "lower_mark_eV": -3.8, "upper_mark_eV": -0.4}, "Nb 4d": {"electrons_per_atom": 4.6, "centre_eV": -1.8, "lower_mark_eV": -4.5, "upper_mark_eV": -0.4}, "Zn 3d": {"electrons_per_atom": 9.9, "centre_eV": -7.35, "lower_mark_eV": -7.6, "upper_mark_eV": -7.0}}, "states_at_the_fermi_level_per_eV_per_atom": 0.88, "mean_states_per_eV_per_atom_in_ranges_from_the_fermi_level": {"−1.5 to 0 eV": 1.13, "−0.3 to 0 eV": 0.98, "0 to 0.3 eV": 0.82, "0 to 1.5 eV": 0.54}, "shares_at_the_fermi_level_percent": {"Ta 5d": 50, "Nb 4d": 29, "Zn 3d": 1, "the rest": 20}, "states_at_the_fermi_level_per_eV_per_atom_of_its_element": {"Ta 5d": 0.88, "Nb 4d": 1.03, "Zn 3d": 0.023}}, "structure": {"cell": {"a": 2.847, "b": 4.629, "c": 10.458, "beta": 97}, "sites": [["Ta", "2e", 0.0681, 0.25, 0.1904], ["Ta", "2e", 0.6313, 0.25, 0.9294], ["Nb", "2e", 0.1405, 0.25, 0.671], ["Zn", "2e", 0.518, 0.25, 0.4325]], "relaxed_in": "r²SCAN", "starting_structure": "a calculated one from the Alexandria database"}, "ground_state": {"method": "r²SCAN", "program": "our DFT code", "energy_above_hull_meV_per_atom": 72, "magnetic_order": "none"}, "notes_on_the_results": {"notes": ["Within 1.5 eV of the Fermi level the density of states, per eV and atom and averaged over about 0.1 eV, is highest (1.29) at −1.15 eV. It stays above half of that from −1.88 to +0.53 eV, which reaches beyond those 1.5 eV. Within 1.5 eV of the Fermi level it is lowest (0.37) at +1.00 eV."]}, "run_times": {"this_property": ["Our DFT code, r²SCAN single point with density of states (8 atoms, 416 k-points, 2,254-point k-mesh for the density of states): 37 s on 16 vCPUs (AMD EPYC)."]}}